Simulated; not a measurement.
{"formula": "BaLaAg2", "space_group": "P2_1/m", "property": "optical response and colour of a metal", "method": {"name": "r²SCAN", "program": "dft", "known_error": "In our tests on 21 metals, its reflectance near 633 nm missed the measured one by 4 percentage points in the median, but by 19 to 28 in copper, TiN and AuAl₂, and in an earlier test by 38 in VN."}, "notes": ["The spectrum is that of independent particles, without local fields or spin–orbit coupling. The free electrons' damping isn't calculated, but taken as 0.1 eV. The transitions between bands are smeared by 0.1 eV, and their lifetimes, which would smooth peaks and dips, are left out.", "A reflectance is a flat surface's at normal incidence, and the colour is that of its mirror reflection in daylight. They and ε are means over polarisations. The film is free-standing and has that mean ε, and the sunlight is AM1.5G. The sphere is far smaller than the wavelength, and a value for a range is a mean over photon energy.", "r²SCAN puts the filled d bands of Ag too high, so any transitions from them begin too low, in a true metal by some tenths of an eV. r²SCAN misplaces the f levels of La, so the transitions from or to them are unreliable.", "The lowest plasmon is taken as the first energy at which ε₁ rises through zero with an ε₂ under 2, or under 5 if that zero is sharp. The strongest peak of energy loss can lie far higher. Over 8 eV ε₁ often grazes zero, so the plasmon can be many eV wide, and another zero could have counted. Its energy hasn't been tested against measurement."], "caution": "The crystal's structure or ground state is in some doubt; see the notes after the results.", "structure": {"cell": {"a": 6.269, "b": 5.026, "c": 8.093, "beta": 95.95}, "sites": [["Ba", "2e", 0.1357, 0.25, 0.1885], ["La", "2e", 0.3643, 0.25, 0.6748], ["Ag", "2e", 0.6091, 0.25, 0.0471], ["Ag", "2e", 0.8552, 0.25, 0.5226]], "relaxed_in": "r²SCAN", "starting_structure": "a calculated one from the Open Quantum Materials Database"}, "values": {"unscreened_plasma_energy_of_free_electrons_eV": 2.55, "least_unscreened_plasma_energy_over_polarisations_eV": 2.36, "polarisation_of_plasmon_and_onset": "in the direction in which the crystal conducts best", "lowest_plasmon_eV": 9.56, "interband_onset_eV": null, "reflectance_percent": {"450 nm": 47, "550 nm": 50, "633 nm": 55, "650 nm": 56}, "permittivity_at_633_nm": {"ε1": -4.8, "ε2": 11}, "interband_ε2": {"0.5 eV": 47, "0.75 eV": 43, "1 eV": 36, "1.25 eV": 24, "1.5 eV": 17, "2 eV": 11, "3 eV": 6.7, "5 eV": 4.5}, "plasmonic_quality_−ε1/ε2_at_633_nm": 0.44, "colour_CIELAB": {"L*": 76, "a*": 2, "b*": 4, "C*": 4}, "sunlight_absorbed_by_an_opaque_piece_percent": 42, "daylight_through_a_10_nm_film_percent": 39, "width_of_hyperbolic_range_eV": 0.0, "absorption_of_a_small_sphere_in_water_um2_per_um3": {"400 to 700 nm": 30, "700 to 1350 nm": 6.8}, "mean_interband_ε2_from_800_to_2500_nm": 33}, "ground_state": {"method": "r²SCAN", "program": "dft", "energy_above_hull_meV_per_atom": 48, "magnetic_order": "none"}, "notes_on_the_results": {"notes": ["The free electrons' plasma energy is 2.55 eV (2.8 along b, 2.4 perpendicular to the bc plane and 2.4 along c). The plasmon is given for light polarised in the direction in which the crystal conducts best. That polarisation's ε₁ first rises through zero at 3.95 eV, but with an ε₂ of 4.2 that is too damped to count as a plasmon. With such a loss a zero counts only if its width is under a fifth of its energy, and this one's width is 3.00 eV. The lowest zero that is sharp, or has little loss, is the plasmon at 9.56 eV.", "For light polarised in the direction in which the crystal conducts best, the ε₂ of the transitions between bands is already over 1 at 0.3 eV, the lowest energy that is looked at, so no onset is given. A clear window, in which it stays under 1 just above the plasmon, is looked for only where the plasmon lies under 5 eV.", "At 633 nm, depending on the polarisation, the reflectance runs from 52 to 57%, a contrast of 5 points.", "The absorption of a small sphere of it in water has no strong, clear peak between 0.5 and 5 eV, but rises to 65 μm² per μm³ by 5 eV. The sphere's plasmon needs ε₁ near −3.5 and a small ε₂.", "From 5.09 eV to 6.38 eV, ε₁ is negative for one polarisation and positive for another, and that is the widest of several such stretches. But to count as hyperbolic it has to be larger in size than ε₂ in both, and no such range is 0.05 eV wide. Within that stretch it comes nearest at 5.56 eV, where ε is −0.71 + 4.1i at 44° from c and 0.53 + 3.8i at 38° from a.", "The remaining notes are on the crystal's structure and ground state.", "Another structure of this formula, one from Alexandria in space group P4/mmm, lies 25 meV per atom below the crystal."]}, "run_times": {"this_property": ["r²SCAN single point with independent-particle optics (8 atoms, 240 k-points, 120-point k-mesh for the optics, 163 bands, k·p interpolation between the k-points): 3.0 min on 4 vCPUs (Intel Xeon)."]}}